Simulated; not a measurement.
{"material": "amorphous Zr₀.₇La₀.₃O₁.₁₃N₀.₄₈ on 4H-SiC", "family": "amorphous insulators on GaN and silicon carbide", "design": {"channel": "4H-SiC", "host": "Zr", "guest": "La", "share": 0.3, "nitrogen": 0.3}, "what": "one periodic stack of amorphous Zr₀.₇La₀.₃O₁.₁₃N₀.₄₈ and 4H-SiC(0001), with two interfaces", "formula": "La11Zr26C120H24N21O49Si120", "method": "Quenched from the melt with the learned potential PET-MAD, and partly relaxed in r²SCAN with the channel's inner planes held. The barriers use this stack's line-up, HSE06 edges for the channel, and dielectric-dependent PBE0 edges for the vibrating glass. The channel is two mirrored halves, whose backs are capped with hydrogen and face each other across a gap.", "check_against_measurements": {"summary": "Barriers for holes were compared with 18 photoemission values from three groups, mostly of simple oxides on GaN. A change of insulator within one group's values was 0.63 eV off, against 1.03 eV for predicting no change, but among the metal oxides alone it was hardly better than predicting no change. Barriers for electrons failed the same check (1.6 eV off, no better than no change), and oxynitrides, the interface's own dipole and the other properties are unchecked.", "properties": {"barrier for holes": {"bar": "missed, with an error in a change of 0.63 eV, where 0.5 was allowed and predicting no change gives 1.03", "least_change_taken_as_resolved": "0.65 eV"}}, "failed": {"barrier for electrons": "an error in a change of 1.63 eV, against a bar of 0.50 and 1.60 for predicting no change"}}, "known_limit": "Against 12 measured cases on GaN and SiC, ten of this method's conduction edges were within about 0.8 eV, as often high as low. MgO's was about 3 eV too low, and that of an oxide of Al and Ti 1.5 eV too high. So a change in the barrier for electrons between insulators was no better than predicting none.", "caveats": ["By our own rule, a cell is partly crystallised if its cations' strongest Bragg peak is over half a perfect crystal's. Glassy ones have 0.15 to 0.4 of it, and some lie between.", "The hybrid's gaps of these glasses can miss those of real films by about 2 eV either way. Silica's is 9.9 eV against a measured 8.9 (Afanas'ev and Stesmans, 2000), and MgO's barriers on GaN are 2.3 eV for holes and 0.1 for electrons, against a measured 1.2 and 2.8 (Supardan and colleagues, 2019)."], "quench_ps": 13.8, "partly_crystallised": false, "strongest_bragg_peak_of_the_cations": 0.315, "barriers_ev": {"electrons": -0.876, "holes": 1.62}, "r2scan_gap_at_one_k_point_ev": 1.592, "largest_force_left_ev_angstrom": 0.08, "structure_from_learned_potential": {"lattice_angstrom": [[9.228, 5.328, 0.0], [-9.228, 5.328, 0.0], [0.0, 0.0, 45.394]], "sites_fractional": [["Si", 0.0016, 0.5001, 0.6044], ["Si", 0.1724, 0.8363, 0.602], ["Si", 0.0038, 0.0011, 0.6053], ["Si", 0.1705, 0.3342, 0.6068], ["Si", 0.335, 0.6676, 0.6033], ["Si", 0.3358, 0.1673, 0.6037], ["Si", 0.504, 0.5025, 0.6047], ["Si", 0.6652, 0.8369, 0.6021], ["Si", 0.4993, 0.0008, 0.6032], ["Si", 0.6672, 0.3362, 0.604], ["Si", 0.8461, 0.6714, 0.6044], ["Si", 0.8323, 0.1677, 0.6058], ["C", 0.167, 0.6655, 0.5897], ["C", 0.3361, 0.0027, 0.5889], ["C", 0.1678, 0.168, 0.591], ["C", 0.3358, 0.5, 0.5908], ["C", 0.4989, 0.834, 0.5888], ["C", 0.5021, 0.336, 0.59], ["C", 0.6731, 0.6699, 0.5914], ["C", 0.8363, 0.0028, 0.5909], ["C", 0.668, 0.169, 0.5904], ["C", 0.8364, 0.5015, 0.5904], ["C", 0.0048, 0.8376, 0.5897], ["C", 0.0022, 0.3332, 0.5915], ["Si", 0.1664, 0.6658, 0.5482], ["Si", 0.3339, 0.0008, 0.5479], ["Si", 0.1664, 0.167, 0.549], ["Si", 0.3334, 0.4993, 0.5488], ["Si", 0.4994, 0.8333, 0.5478], ["Si", 0.5002, 0.3338, 0.5485], ["Si", 0.6678, 0.6669, 0.5488], ["Si", 0.8344, 0.0011, 0.5487], ["Si", 0.6671, 0.1673, 0.5486], ["Si", 0.8339, 0.5002, 0.5485], ["Si", 0.0005, 0.8344, 0.5482], ["Si", 0.0004, 0.3331, 0.5491], ["C", 0.1667, 0.5, 0.5345], ["C", 0.3333, 0.8333, 0.5345], ["C", 0.1667, 1.0, 0.5345], ["C", 0.3333, 0.3333, 0.5345], ["C", 0.5, 0.6667, 0.5345], ["C", 0.5, 0.1667, 0.5345], ["C", 0.6667, 0.5, 0.5345], ["C", 0.8333, 0.8333, 0.5345], ["C", 0.6667, 1.0, 0.5345], ["C", 0.8333, 0.3333, 0.5345], ["C", 0.0, 0.6667, 0.5345], ["C", 0.0, 0.1667, 0.5345], ["Si", 0.1667, 0.5, 0.4928], ["Si", 0.3333, 0.8333, 0.4928], ["Si", 0.1667, 1.0, 0.4928], ["Si", 0.3333, 0.3333, 0.4928], ["Si", 0.5, 0.6667, 0.4928], ["Si", 0.5, 0.1667, 0.4928], ["Si", 0.6667, 0.5, 0.4928], ["Si", 0.8333, 0.8333, 0.4928], ["Si", 0.6667, 1.0, 0.4928], ["Si", 0.8333, 0.3333, 0.4928], ["Si", 0.0, 0.6667, 0.4928], ["Si", 0.0, 0.1667, 0.4928], ["C", 0.1667, 0.6667, 0.4789], ["C", 0.3333, 0.0, 0.4789], ["C", 0.1667, 0.1667, 0.4789], ["C", 0.3333, 0.5, 0.4789], ["C", 0.5, 0.8333, 0.4789], ["C", 0.5, 0.3333, 0.4789], ["C", 0.6667, 0.6667, 0.4789], ["C", 0.8333, 0.0, 0.4789], ["C", 0.6667, 0.1667, 0.4789], ["C", 0.8333, 0.5, 0.4789], ["C", 0.0, 0.8333, 0.4789], ["C", 0.0, 0.3333, 0.4789], ["Si", 0.1667, 0.6667, 0.4373], ["Si", 0.3333, 0.0, 0.4373], ["Si", 0.1667, 0.1667, 0.4373], ["Si", 0.3333, 0.5, 0.4373], ["Si", 0.5, 0.8333, 0.4373], ["Si", 0.5, 0.3333, 0.4373], ["Si", 0.6667, 0.6667, 0.4373], ["Si", 0.8333, 0.0, 0.4373], ["Si", 0.6667, 0.1667, 0.4373], ["Si", 0.8333, 0.5, 0.4373], ["Si", 0.0, 0.8333, 0.4373], ["Si", 0.0, 0.3333, 0.4373], ["C", 1.0, 0.5, 0.4235], ["C", 0.1667, 0.8333, 0.4235], ["C", 0.0, 0.0, 0.4235], ["C", 0.1667, 0.3333, 0.4235], ["C", 0.3333, 0.6667, 0.4235], ["C", 0.3333, 0.1667, 0.4235], ["C", 0.5, 0.5, 0.4235], ["C", 0.6667, 0.8333, 0.4235], ["C", 0.5, 1.0, 0.4235], ["C", 0.6667, 0.3333, 0.4235], ["C", 0.8333, 0.6667, 0.4235], ["C", 0.8333, 0.1667, 0.4235], ["Si", 1.0, 0.5, 0.3818], ["Si", 0.1667, 0.8333, 0.3818], ["Si", 0.0, 0.0, 0.3818], ["Si", 0.1667, 0.3333, 0.3818], ["Si", 0.3333, 0.6667, 0.3818], ["Si", 0.3333, 0.1667, 0.3818], ["Si", 0.5, 0.5, 0.3818], ["Si", 0.6667, 0.8333, 0.3818], ["Si", 0.5, 1.0, 0.3818], ["Si", 0.6667, 0.3333, 0.3818], ["Si", 0.8333, 0.6667, 0.3818], ["Si", 0.8333, 0.1667, 0.3818], ["C", 0.1667, 0.6667, 0.3679], ["C", 0.3333, 0.0, 0.3679], ["C", 0.1667, 0.1667, 0.3679], ["C", 0.3333, 0.5, 0.3679], ["C", 0.5, 0.8333, 0.3679], ["C", 0.5, 0.3333, 0.3679], ["C", 0.6667, 0.6667, 0.3679], ["C", 0.8333, 0.0, 0.3679], ["C", 0.6667, 0.1667, 0.3679], ["C", 0.8333, 0.5, 0.3679], ["C", 0.0, 0.8333, 0.3679], ["C", 0.0, 0.3333, 0.3679], ["H", 0.1667, 0.6667, 0.3444], ["H", 0.3333, 0.0, 0.3444], ["H", 0.1667, 0.1667, 0.3444], ["H", 0.3333, 0.5, 0.3444], ["H", 0.5, 0.8333, 0.3444], ["H", 0.5, 0.3333, 0.3444], ["H", 0.6667, 0.6667, 0.3444], ["H", 0.8333, 0.0, 0.3444], ["H", 0.6667, 0.1667, 0.3444], ["H", 0.8333, 0.5, 0.3444], ["H", 0.0, 0.8333, 0.3444], ["H", 0.0, 0.3333, 0.3444], ["Si", 0.0036, 0.5062, 0.9993], ["Si", 0.1681, 0.8367, 0.003], ["Si", 0.0003, 0.0038, 0.999], ["Si", 0.165, 0.3348, 0.9994], ["Si", 0.3322, 0.6715, 0.9997], ["Si", 0.3316, 0.1687, 0.0], ["Si", 0.4965, 0.5018, 0.9986], ["Si", 0.6675, 0.8364, 0.9995], ["Si", 0.4995, 0.0038, 0.9994], ["Si", 0.6582, 0.3338, 0.002], ["Si", 0.8333, 0.6687, 0.9999], ["Si", 0.8346, 0.1805, 0.9975], ["C", 0.1678, 0.6701, 0.0148], ["C", 0.3352, 0.0042, 0.0143], ["C", 0.1653, 0.1682, 0.0134], ["C", 0.3319, 0.504, 0.013], ["C", 0.5004, 0.8368, 0.0131], ["C", 0.4948, 0.3361, 0.0147], ["C", 0.6658, 0.6684, 0.013], ["C", 0.8339, 0.0072, 0.0118], ["C", 0.6645, 0.1688, 0.0136], ["C", 0.8316, 0.5009, 0.0134], ["C", 0.9988, 0.8362, 0.0141], ["C", 0.0009, 0.3381, 0.0137], ["Si", 0.1669, 0.6665, 0.0559], ["Si", 0.3343, 0.0012, 0.0558], ["Si", 0.1662, 0.1669, 0.0552], ["Si", 0.3331, 0.5008, 0.0549], ["Si", 0.5001, 0.8339, 0.0552], ["Si", 0.4988, 0.334, 0.0557], ["Si", 0.6663, 0.6667, 0.055], ["Si", 0.8338, 0.0019, 0.0545], ["Si", 0.6665, 0.1666, 0.0553], ["Si", 0.8332, 0.5002, 0.0552], ["Si", 0.9993, 0.8339, 0.0556], ["Si", 1.0, 0.3339, 0.055], ["C", 0.1667, 0.5, 0.0692], ["C", 0.3333, 0.8333, 0.0692], ["C", 0.1667, 1.0, 0.0692], ["C", 0.3333, 0.3333, 0.0692], ["C", 0.5, 0.6667, 0.0692], ["C", 0.5, 0.1667, 0.0692], ["C", 0.6667, 0.5, 0.0692], ["C", 0.8333, 0.8333, 0.0692], ["C", 0.6667, 1.0, 0.0692], ["C", 0.8333, 0.3333, 0.0692], ["C", 0.0, 0.6667, 0.0692], ["C", 0.0, 0.1667, 0.0692], ["Si", 0.1667, 0.5, 0.1109], ["Si", 0.3333, 0.8333, 0.1109], ["Si", 0.1667, 1.0, 0.1109], ["Si", 0.3333, 0.3333, 0.1109], ["Si", 0.5, 0.6667, 0.1109], ["Si", 0.5, 0.1667, 0.1109], ["Si", 0.6667, 0.5, 0.1109], ["Si", 0.8333, 0.8333, 0.1109], ["Si", 0.6667, 1.0, 0.1109], ["Si", 0.8333, 0.3333, 0.1109], ["Si", 0.0, 0.6667, 0.1109], ["Si", 0.0, 0.1667, 0.1109], ["C", 0.1667, 0.6667, 0.1248], ["C", 0.3333, 0.0, 0.1248], ["C", 0.1667, 0.1667, 0.1248], ["C", 0.3333, 0.5, 0.1248], ["C", 0.5, 0.8333, 0.1248], ["C", 0.5, 0.3333, 0.1248], ["C", 0.6667, 0.6667, 0.1248], ["C", 0.8333, 0.0, 0.1248], ["C", 0.6667, 0.1667, 0.1248], ["C", 0.8333, 0.5, 0.1248], ["C", 0.0, 0.8333, 0.1248], ["C", 0.0, 0.3333, 0.1248], ["Si", 0.1667, 0.6667, 0.1664], ["Si", 0.3333, 0.0, 0.1664], ["Si", 0.1667, 0.1667, 0.1664], ["Si", 0.3333, 0.5, 0.1664], ["Si", 0.5, 0.8333, 0.1664], ["Si", 0.5, 0.3333, 0.1664], ["Si", 0.6667, 0.6667, 0.1664], ["Si", 0.8333, 0.0, 0.1664], ["Si", 0.6667, 0.1667, 0.1664], ["Si", 0.8333, 0.5, 0.1664], ["Si", 0.0, 0.8333, 0.1664], ["Si", 0.0, 0.3333, 0.1664], ["C", 1.0, 0.5, 0.1801], ["C", 0.1667, 0.8333, 0.1801], ["C", 0.0, 0.0, 0.1801], ["C", 0.1667, 0.3333, 0.1801], ["C", 0.3333, 0.6667, 0.1801], ["C", 0.3333, 0.1667, 0.1801], ["C", 0.5, 0.5, 0.1801], ["C", 0.6667, 0.8333, 0.1801], ["C", 0.5, 1.0, 0.1801], ["C", 0.6667, 0.3333, 0.1801], ["C", 0.8333, 0.6667, 0.1801], ["C", 0.8333, 0.1667, 0.1801], ["Si", 1.0, 0.5, 0.2219], ["Si", 0.1667, 0.8333, 0.2219], ["Si", 0.0, 0.0, 0.2219], ["Si", 0.1667, 0.3333, 0.2219], ["Si", 0.3333, 0.6667, 0.2219], ["Si", 0.3333, 0.1667, 0.2219], ["Si", 0.5, 0.5, 0.2219], ["Si", 0.6667, 0.8333, 0.2219], ["Si", 0.5, 1.0, 0.2219], ["Si", 0.6667, 0.3333, 0.2219], ["Si", 0.8333, 0.6667, 0.2219], ["Si", 0.8333, 0.1667, 0.2219], ["C", 0.1667, 0.6667, 0.2358], ["C", 0.3333, 0.0, 0.2358], ["C", 0.1667, 0.1667, 0.2358], ["C", 0.3333, 0.5, 0.2358], ["C", 0.5, 0.8333, 0.2358], ["C", 0.5, 0.3333, 0.2358], ["C", 0.6667, 0.6667, 0.2358], ["C", 0.8333, 0.0, 0.2358], ["C", 0.6667, 0.1667, 0.2358], ["C", 0.8333, 0.5, 0.2358], ["C", 0.0, 0.8333, 0.2358], ["C", 0.0, 0.3333, 0.2358], ["H", 0.1667, 0.6667, 0.2593], ["H", 0.3333, 0.0, 0.2593], ["H", 0.1667, 0.1667, 0.2593], ["H", 0.3333, 0.5, 0.2593], ["H", 0.5, 0.8333, 0.2593], ["H", 0.5, 0.3333, 0.2593], ["H", 0.6667, 0.6667, 0.2593], ["H", 0.8333, 0.0, 0.2593], ["H", 0.6667, 0.1667, 0.2593], ["H", 0.8333, 0.5, 0.2593], ["H", 0.0, 0.8333, 0.2593], ["H", 0.0, 0.3333, 0.2593], ["O", 0.5718, 0.5357, 0.7067], ["O", 0.6667, 0.834, 0.9633], ["O", 0.6504, 0.8411, 0.6381], ["Zr", 0.0907, 0.8307, 0.675], ["O", 0.6876, 0.2054, 0.8967], ["O", 0.8749, 0.6836, 0.6407], ["N", 0.3127, 0.1832, 0.7728], ["O", 0.3382, 0.1696, 0.9639], ["N", 0.7988, 0.9689, 0.6904], ["O", 0.4186, 0.993, 0.858], ["Zr", 0.9013, 0.2789, 0.8771], ["Zr", 0.6169, 0.9681, 0.6696], ["O", 0.2867, 0.4884, 0.7026], ["N", 0.832, 0.1436, 0.7514], ["Zr", 0.5081, 0.5115, 0.8538], ["O", 0.6897, 0.4719, 0.9171], ["La", 0.4248, 0.0409, 0.7951], ["La", 0.7172, 0.7133, 0.6679], ["O", 0.3403, 0.171, 0.6392], ["N", 0.4789, 0.8111, 0.7027], ["O", 0.1591, 0.703, 0.6946], ["O", 0.2153, 0.8643, 0.7555], ["La", 0.8051, 0.1373, 0.8052], ["O", 0.163, 0.3324, 0.9636], ["Zr", 0.184, 0.5207, 0.6674], ["Zr", 0.6962, 0.2089, 0.735], ["N", 0.1672, 0.8346, 0.9087], ["O", 0.118, 0.2818, 0.7939], ["N", 0.8332, 0.0587, 0.883], ["Zr", 0.4657, 0.8173, 0.8585], ["N", 0.4677, 0.8183, 0.9045], ["O", 0.6642, 0.7298, 0.8624], ["Zr", 0.1845, 0.0519, 0.7382], ["N", 0.8257, 0.21, 0.9603], ["O", 0.4211, 0.6252, 0.8335], ["Zr", 0.982, 0.146, 0.6699], ["O", 0.0937, 0.5997, 0.79], ["N", 0.4169, 0.4459, 0.8952], ["Zr", 0.0656, 0.7699, 0.7882], ["O", 0.4989, 0.0437, 0.7463], ["La", 0.6114, 0.667, 0.9246], ["O", 0.6087, 0.2214, 0.825], ["Zr", 0.853, 0.9718, 0.732], ["O", 0.9701, 0.7104, 0.8515], ["Zr", 0.2412, 0.2453, 0.8782], ["Zr", 0.0169, 0.8373, 0.9403], ["Zr", 0.3355, 0.8748, 0.7183], ["N", 0.9441, 0.4652, 0.9004], ["O", 0.015, 0.9449, 0.7677], ["Zr", 0.8114, 0.3334, 0.6683], ["O", 0.5819, 0.9251, 0.8181], ["O", 0.3903, 0.1858, 0.897], ["La", 0.7061, 0.0182, 0.9297], ["O", 0.6369, 0.3288, 0.9657], ["O", 0.1114, 0.3354, 0.8827], ["Zr", 0.3356, 0.8456, 0.935], ["O", 0.0043, 0.9992, 0.6424], ["O", 0.1784, 0.8386, 0.6374], ["N", 0.2583, 0.9959, 0.6997], ["N", 0.8925, 0.9778, 0.8211], ["Zr", 0.5463, 0.2047, 0.8694], ["La", 0.3773, 0.3226, 0.6739], ["Zr", 0.3596, 0.3738, 0.7903], ["O", 0.6485, 0.1506, 0.6918], ["O", 0.7106, 0.3421, 0.7708], ["O", 0.0063, 0.9935, 0.9624], ["O", 0.3568, 0.5268, 0.7629], ["O", 0.905, 0.3481, 0.8358], ["O", 0.795, 0.4092, 0.7109], ["La", 0.1777, 0.4814, 0.9299], ["O", 0.845, 0.6456, 0.7887], ["La", 0.7771, 0.5877, 0.7363], ["O", 0.9193, 0.7806, 0.7048], ["La", 0.0961, 0.3559, 0.7382], ["N", 0.6819, 0.7666, 0.7486], ["O", 0.9976, 0.4928, 0.6417], ["Zr", 0.7251, 0.4417, 0.81], ["N", 0.0803, 0.1443, 0.7164], ["Zr", 0.4824, 0.6459, 0.7264], ["O", 0.4916, 0.9972, 0.9624], ["O", 0.4984, 0.9934, 0.6388], ["La", 0.163, 0.5045, 0.8256], ["Zr", 0.8745, 0.9152, 0.8654], ["O", 0.6756, 0.3479, 0.6403], ["O", 0.846, 0.6793, 0.9633], ["Zr", 0.1075, 0.0778, 0.809], ["Zr", 0.1799, 0.8656, 0.8636], ["O", 0.5132, 0.508, 0.6411], ["O", 0.3262, 0.6603, 0.6393], ["N", 0.5682, 0.4897, 0.8068], ["N", 0.4883, 0.4937, 0.9607], ["O", 0.1028, 0.0234, 0.8677], ["O", 0.8696, 0.7746, 0.9047], ["N", 0.172, 0.3365, 0.6456], ["N", 0.3099, 0.3004, 0.837], ["N", 0.0121, 0.5181, 0.9619], ["Zr", 0.477, 0.329, 0.9372], ["Zr", 0.827, 0.3911, 0.9416], ["O", 0.3277, 0.6849, 0.9628], ["O", 0.995, 0.3409, 0.6908], ["O", 0.6763, 0.446, 0.8579], ["O", 0.1758, 0.8414, 0.9668], ["Zr", 0.8517, 0.58, 0.8856], ["La", 0.6693, 0.7572, 0.7997], ["N", 0.1861, 0.935, 0.8163], ["O", 0.2484, 0.7172, 0.8536], ["N", 0.8236, 0.1654, 0.6444]]}, "structure_after_r2scan": {"lattice_angstrom": [[9.228, 5.328, 0.0], [-9.228, 5.328, 0.0], [0.0, 0.0, 45.394]], "sites_fractional": [["Si", 0.9995, 0.4969, 0.6042], ["Si", 0.1704, 0.8339, 0.6019], ["Si", 0.001, 0.9982, 0.6041], ["Si", 0.1681, 0.3299, 0.6063], ["Si", 0.3324, 0.664, 0.6032], ["Si", 0.3335, 0.1636, 0.6033], ["Si", 0.5007, 0.498, 0.6043], ["Si", 0.6632, 0.8337, 0.6019], ["Si", 0.4976, 0.9977, 0.6031], ["Si", 0.6656, 0.3332, 0.6037], ["Si", 0.8448, 0.6684, 0.6038], ["Si", 0.8302, 0.1638, 0.6053], ["C", 0.1652, 0.6633, 0.5898], ["C", 0.3347, 0.9997, 0.5889], ["C", 0.1663, 0.165, 0.5904], ["C", 0.3338, 0.4973, 0.5906], ["C", 0.4968, 0.8309, 0.5889], ["C", 0.5003, 0.3328, 0.5899], ["C", 0.6711, 0.6667, 0.5914], ["C", 0.8336, 0.9995, 0.5903], ["C", 0.6661, 0.1662, 0.5903], ["C", 0.8348, 0.4985, 0.5901], ["C", 0.0035, 0.835, 0.5893], ["C", 0.0003, 0.3305, 0.5914], ["Si", 0.166, 0.6655, 0.5482], ["Si", 0.3337, 0.0002, 0.5479], ["Si", 0.1663, 0.1666, 0.5487], ["Si", 0.3329, 0.4988, 0.5487], ["Si", 0.4989, 0.8327, 0.5478], ["Si", 0.4999, 0.3332, 0.5484], ["Si", 0.6676, 0.6664, 0.5487], ["Si", 0.8338, 0.0006, 0.5485], ["Si", 0.6667, 0.1666, 0.5486], ["Si", 0.8338, 0.4996, 0.5484], ["Si", 0.0005, 0.834, 0.548], ["Si", 0.0001, 0.3326, 0.5491], ["C", 0.1667, 0.5, 0.5345], ["C", 0.3333, 0.8333, 0.5345], ["C", 0.1667, 1.0, 0.5345], ["C", 0.3333, 0.3333, 0.5345], ["C", 0.5, 0.6667, 0.5345], ["C", 0.5, 0.1667, 0.5345], ["C", 0.6667, 0.5, 0.5345], ["C", 0.8333, 0.8333, 0.5345], ["C", 0.6667, 1.0, 0.5345], ["C", 0.8333, 0.3333, 0.5345], ["C", 0.0, 0.6667, 0.5345], ["C", 0.0, 0.1667, 0.5345], ["Si", 0.1667, 0.5, 0.4928], ["Si", 0.3333, 0.8333, 0.4928], ["Si", 0.1667, 1.0, 0.4928], ["Si", 0.3333, 0.3333, 0.4928], ["Si", 0.5, 0.6667, 0.4928], ["Si", 0.5, 0.1667, 0.4928], ["Si", 0.6667, 0.5, 0.4928], ["Si", 0.8333, 0.8333, 0.4928], ["Si", 0.6667, 1.0, 0.4928], ["Si", 0.8333, 0.3333, 0.4928], ["Si", 0.0, 0.6667, 0.4928], ["Si", 0.0, 0.1667, 0.4928], ["C", 0.1667, 0.6667, 0.4789], ["C", 0.3333, 0.0, 0.4789], ["C", 0.1667, 0.1667, 0.4789], ["C", 0.3333, 0.5, 0.4789], ["C", 0.5, 0.8333, 0.4789], ["C", 0.5, 0.3333, 0.4789], ["C", 0.6667, 0.6667, 0.4789], ["C", 0.8333, 0.0, 0.4789], ["C", 0.6667, 0.1667, 0.4789], ["C", 0.8333, 0.5, 0.4789], ["C", 0.0, 0.8333, 0.4789], ["C", 0.0, 0.3333, 0.4789], ["Si", 0.1667, 0.6667, 0.4373], ["Si", 0.3333, 0.0, 0.4373], ["Si", 0.1667, 0.1667, 0.4373], ["Si", 0.3333, 0.5, 0.4373], ["Si", 0.5, 0.8333, 0.4373], ["Si", 0.5, 0.3333, 0.4373], ["Si", 0.6667, 0.6667, 0.4373], ["Si", 0.8333, 0.0, 0.4373], ["Si", 0.6667, 0.1667, 0.4373], ["Si", 0.8333, 0.5, 0.4373], ["Si", 0.0, 0.8333, 0.4373], ["Si", 0.0, 0.3333, 0.4373], ["C", 1.0, 0.5, 0.4235], ["C", 0.1667, 0.8333, 0.4235], ["C", 0.0, 0.0, 0.4235], ["C", 0.1667, 0.3333, 0.4235], ["C", 0.3333, 0.6667, 0.4235], ["C", 0.3333, 0.1667, 0.4235], ["C", 0.5, 0.5, 0.4235], ["C", 0.6667, 0.8333, 0.4235], ["C", 0.5, 1.0, 0.4235], ["C", 0.6667, 0.3333, 0.4235], ["C", 0.8333, 0.6667, 0.4235], ["C", 0.8333, 0.1667, 0.4235], ["Si", 1.0, 0.5, 0.3818], ["Si", 0.1667, 0.8333, 0.3818], ["Si", 0.0, 0.0, 0.3818], ["Si", 0.1667, 0.3333, 0.3818], ["Si", 0.3333, 0.6667, 0.3818], ["Si", 0.3333, 0.1667, 0.3818], ["Si", 0.5, 0.5, 0.3818], ["Si", 0.6667, 0.8333, 0.3818], ["Si", 0.5, 1.0, 0.3818], ["Si", 0.6667, 0.3333, 0.3818], ["Si", 0.8333, 0.6667, 0.3818], ["Si", 0.8333, 0.1667, 0.3818], ["C", 0.1667, 0.6667, 0.3679], ["C", 0.3333, 0.0, 0.3679], ["C", 0.1667, 0.1667, 0.3679], ["C", 0.3333, 0.5, 0.3679], ["C", 0.5, 0.8333, 0.3679], ["C", 0.5, 0.3333, 0.3679], ["C", 0.6667, 0.6667, 0.3679], ["C", 0.8333, 0.0, 0.3679], ["C", 0.6667, 0.1667, 0.3679], ["C", 0.8333, 0.5, 0.3679], ["C", 0.0, 0.8333, 0.3679], ["C", 0.0, 0.3333, 0.3679], ["H", 0.1667, 0.6667, 0.3444], ["H", 0.3333, 0.0, 0.3444], ["H", 0.1667, 0.1667, 0.3444], ["H", 0.3333, 0.5, 0.3444], ["H", 0.5, 0.8333, 0.3444], ["H", 0.5, 0.3333, 0.3444], ["H", 0.6667, 0.6667, 0.3444], ["H", 0.8333, 0.0, 0.3444], ["H", 0.6667, 0.1667, 0.3444], ["H", 0.8333, 0.5, 0.3444], ["H", 0.0, 0.8333, 0.3444], ["H", 0.0, 0.3333, 0.3444], ["Si", 0.0047, 0.5046, 0.9997], ["Si", 0.1683, 0.8348, 0.0031], ["Si", 0.9999, 0.0008, 0.9987], ["Si", 0.1648, 0.3324, 0.999], ["Si", 0.332, 0.6693, 0.9999], ["Si", 0.331, 0.1657, 0.0002], ["Si", 0.4959, 0.4988, 0.9985], ["Si", 0.6668, 0.8332, 0.9998], ["Si", 0.4995, 0.0015, 0.9998], ["Si", 0.6578, 0.3306, 0.0024], ["Si", 0.8321, 0.6654, 0.0001], ["Si", 0.835, 0.1777, 0.9978], ["C", 0.1681, 0.6688, 0.015], ["C", 0.335, 0.0021, 0.0144], ["C", 0.1648, 0.1659, 0.0131], ["C", 0.3315, 0.5016, 0.0128], ["C", 0.5003, 0.8346, 0.0132], ["C", 0.4947, 0.3336, 0.0147], ["C", 0.6654, 0.6659, 0.0131], ["C", 0.8338, 0.0045, 0.0117], ["C", 0.6647, 0.1665, 0.0138], ["C", 0.8314, 0.4985, 0.0134], ["C", 0.9986, 0.8337, 0.0139], ["C", 0.0015, 0.336, 0.0137], ["Si", 0.1669, 0.6662, 0.056], ["Si", 0.3343, 0.0008, 0.0558], ["Si", 0.166, 0.1664, 0.0551], ["Si", 0.3329, 0.5003, 0.0549], ["Si", 0.4999, 0.8334, 0.0552], ["Si", 0.4986, 0.3335, 0.0558], ["Si", 0.6661, 0.666, 0.0551], ["Si", 0.8339, 0.0015, 0.0545], ["Si", 0.6664, 0.166, 0.0554], ["Si", 0.8331, 0.4997, 0.0553], ["Si", 0.9993, 0.8335, 0.0556], ["Si", 0.0001, 0.3335, 0.055], ["C", 0.1667, 0.5, 0.0692], ["C", 0.3333, 0.8333, 0.0692], ["C", 0.1667, 1.0, 0.0692], ["C", 0.3333, 0.3333, 0.0692], ["C", 0.5, 0.6667, 0.0692], ["C", 0.5, 0.1667, 0.0692], ["C", 0.6667, 0.5, 0.0692], ["C", 0.8333, 0.8333, 0.0692], ["C", 0.6667, 1.0, 0.0692], ["C", 0.8333, 0.3333, 0.0692], ["C", 0.0, 0.6667, 0.0692], ["C", 0.0, 0.1667, 0.0692], ["Si", 0.1667, 0.5, 0.1109], ["Si", 0.3333, 0.8333, 0.1109], ["Si", 0.1667, 1.0, 0.1109], ["Si", 0.3333, 0.3333, 0.1109], ["Si", 0.5, 0.6667, 0.1109], ["Si", 0.5, 0.1667, 0.1109], ["Si", 0.6667, 0.5, 0.1109], ["Si", 0.8333, 0.8333, 0.1109], ["Si", 0.6667, 1.0, 0.1109], ["Si", 0.8333, 0.3333, 0.1109], ["Si", 0.0, 0.6667, 0.1109], ["Si", 0.0, 0.1667, 0.1109], ["C", 0.1667, 0.6667, 0.1248], ["C", 0.3333, 0.0, 0.1248], ["C", 0.1667, 0.1667, 0.1248], ["C", 0.3333, 0.5, 0.1248], ["C", 0.5, 0.8333, 0.1248], ["C", 0.5, 0.3333, 0.1248], ["C", 0.6667, 0.6667, 0.1248], ["C", 0.8333, 0.0, 0.1248], ["C", 0.6667, 0.1667, 0.1248], ["C", 0.8333, 0.5, 0.1248], ["C", 0.0, 0.8333, 0.1248], ["C", 0.0, 0.3333, 0.1248], ["Si", 0.1667, 0.6667, 0.1664], ["Si", 0.3333, 0.0, 0.1664], ["Si", 0.1667, 0.1667, 0.1664], ["Si", 0.3333, 0.5, 0.1664], ["Si", 0.5, 0.8333, 0.1664], ["Si", 0.5, 0.3333, 0.1664], ["Si", 0.6667, 0.6667, 0.1664], ["Si", 0.8333, 0.0, 0.1664], ["Si", 0.6667, 0.1667, 0.1664], ["Si", 0.8333, 0.5, 0.1664], ["Si", 0.0, 0.8333, 0.1664], ["Si", 0.0, 0.3333, 0.1664], ["C", 1.0, 0.5, 0.1801], ["C", 0.1667, 0.8333, 0.1801], ["C", 0.0, 0.0, 0.1801], ["C", 0.1667, 0.3333, 0.1801], ["C", 0.3333, 0.6667, 0.1801], ["C", 0.3333, 0.1667, 0.1801], ["C", 0.5, 0.5, 0.1801], ["C", 0.6667, 0.8333, 0.1801], ["C", 0.5, 1.0, 0.1801], ["C", 0.6667, 0.3333, 0.1801], ["C", 0.8333, 0.6667, 0.1801], ["C", 0.8333, 0.1667, 0.1801], ["Si", 1.0, 0.5, 0.2219], ["Si", 0.1667, 0.8333, 0.2219], ["Si", 0.0, 0.0, 0.2219], ["Si", 0.1667, 0.3333, 0.2219], ["Si", 0.3333, 0.6667, 0.2219], ["Si", 0.3333, 0.1667, 0.2219], ["Si", 0.5, 0.5, 0.2219], ["Si", 0.6667, 0.8333, 0.2219], ["Si", 0.5, 1.0, 0.2219], ["Si", 0.6667, 0.3333, 0.2219], ["Si", 0.8333, 0.6667, 0.2219], ["Si", 0.8333, 0.1667, 0.2219], ["C", 0.1667, 0.6667, 0.2358], ["C", 0.3333, 0.0, 0.2358], ["C", 0.1667, 0.1667, 0.2358], ["C", 0.3333, 0.5, 0.2358], ["C", 0.5, 0.8333, 0.2358], ["C", 0.5, 0.3333, 0.2358], ["C", 0.6667, 0.6667, 0.2358], ["C", 0.8333, 0.0, 0.2358], ["C", 0.6667, 0.1667, 0.2358], ["C", 0.8333, 0.5, 0.2358], ["C", 0.0, 0.8333, 0.2358], ["C", 0.0, 0.3333, 0.2358], ["H", 0.1667, 0.6667, 0.2593], ["H", 0.3333, 0.0, 0.2593], ["H", 0.1667, 0.1667, 0.2593], ["H", 0.3333, 0.5, 0.2593], ["H", 0.5, 0.8333, 0.2593], ["H", 0.5, 0.3333, 0.2593], ["H", 0.6667, 0.6667, 0.2593], ["H", 0.8333, 0.0, 0.2593], ["H", 0.6667, 0.1667, 0.2593], ["H", 0.8333, 0.5, 0.2593], ["H", 0.0, 0.8333, 0.2593], ["H", 0.0, 0.3333, 0.2593], ["O", 0.5661, 0.5238, 0.7064], ["O", 0.6658, 0.8281, 0.9636], ["O", 0.6465, 0.8359, 0.6379], ["Zr", 0.0787, 0.8015, 0.6746], ["O", 0.679, 0.182, 0.8946], ["O", 0.8742, 0.6785, 0.6399], ["N", 0.2907, 0.1562, 0.7759], ["O", 0.3362, 0.1645, 0.9641], ["N", 0.7934, 0.9567, 0.6901], ["O", 0.4102, 0.9741, 0.8573], ["Zr", 0.8965, 0.2585, 0.8786], ["Zr", 0.6082, 0.9559, 0.6694], ["O", 0.2805, 0.4712, 0.7021], ["N", 0.8259, 0.1287, 0.7519], ["Zr", 0.5006, 0.4938, 0.8546], ["O", 0.6875, 0.4623, 0.9174], ["La", 0.4166, 0.0156, 0.7949], ["La", 0.7079, 0.6985, 0.6663], ["O", 0.3362, 0.1635, 0.6388], ["N", 0.4709, 0.7947, 0.7024], ["O", 0.1508, 0.6795, 0.6947], ["O", 0.2204, 0.8307, 0.7586], ["La", 0.8083, 0.1164, 0.8056], ["O", 0.1624, 0.3284, 0.9631], ["Zr", 0.1803, 0.5105, 0.6672], ["Zr", 0.6903, 0.197, 0.7347], ["N", 0.1653, 0.8277, 0.9093], ["O", 0.1103, 0.2662, 0.7984], ["N", 0.8407, 0.042, 0.8851], ["Zr", 0.4621, 0.7984, 0.8591], ["N", 0.4658, 0.8075, 0.9054], ["O", 0.6528, 0.715, 0.8632], ["Zr", 0.1706, 0.0307, 0.7387], ["N", 0.8269, 0.2063, 0.9603], ["O", 0.4085, 0.6021, 0.8344], ["Zr", 0.9745, 0.1347, 0.669], ["O", 0.0569, 0.5677, 0.7926], ["N", 0.4106, 0.433, 0.8966], ["Zr", 0.0511, 0.7503, 0.7882], ["O", 0.4906, 0.0353, 0.7454], ["La", 0.6118, 0.6606, 0.9256], ["O", 0.5981, 0.2025, 0.8239], ["Zr", 0.8422, 0.9539, 0.7318], ["O", 0.9633, 0.6974, 0.853], ["Zr", 0.2389, 0.2336, 0.8814], ["Zr", 0.0141, 0.8281, 0.941], ["Zr", 0.3258, 0.8553, 0.7191], ["N", 0.9391, 0.4479, 0.9011], ["O", 0.9893, 0.8814, 0.7588], ["Zr", 0.8079, 0.3255, 0.6681], ["O", 0.5793, 0.9058, 0.8196], ["O", 0.39, 0.1721, 0.8984], ["La", 0.7045, 0.0109, 0.9309], ["O", 0.637, 0.3233, 0.9661], ["O", 0.1113, 0.3285, 0.8819], ["Zr", 0.3363, 0.8437, 0.9357], ["O", 0.996, 0.9957, 0.6409], ["O", 0.1768, 0.8352, 0.6375], ["N", 0.2404, 0.9699, 0.7008], ["N", 0.895, 0.9565, 0.8213], ["Zr", 0.5372, 0.1855, 0.8684], ["La", 0.3709, 0.3113, 0.6735], ["Zr", 0.3448, 0.3529, 0.7911], ["O", 0.6456, 0.1405, 0.6914], ["O", 0.6993, 0.3311, 0.7694], ["O", 0.0032, 0.9869, 0.9619], ["O", 0.3431, 0.5012, 0.7621], ["O", 0.8939, 0.3181, 0.8375], ["O", 0.7879, 0.397, 0.7109], ["La", 0.1814, 0.4798, 0.9297], ["O", 0.8276, 0.6287, 0.7906], ["La", 0.7744, 0.5789, 0.7362], ["O", 0.8999, 0.7497, 0.701], ["La", 0.0877, 0.3389, 0.738], ["N", 0.6693, 0.7516, 0.7493], ["O", 0.9949, 0.4872, 0.6417], ["Zr", 0.7129, 0.4211, 0.8091], ["N", 0.0729, 0.129, 0.7177], ["Zr", 0.4726, 0.6281, 0.7261], ["O", 0.4935, 0.9948, 0.9626], ["O", 0.4956, 0.9886, 0.6388], ["La", 0.1484, 0.4854, 0.8272], ["Zr", 0.8688, 0.8928, 0.8664], ["O", 0.6749, 0.3431, 0.6401], ["O", 0.8414, 0.6703, 0.9634], ["Zr", 0.1185, 0.0699, 0.8177], ["Zr", 0.1759, 0.8445, 0.8642], ["O", 0.5056, 0.4976, 0.6407], ["O", 0.3204, 0.6523, 0.6393], ["N", 0.5534, 0.4685, 0.8074], ["N", 0.4876, 0.4877, 0.9606], ["O", 0.1031, 0.0133, 0.8653], ["O", 0.8669, 0.7607, 0.9048], ["N", 0.1671, 0.3275, 0.6452], ["N", 0.3076, 0.279, 0.8399], ["N", 0.0149, 0.5178, 0.9621], ["Zr", 0.4767, 0.3211, 0.9378], ["Zr", 0.8297, 0.388, 0.9431], ["O", 0.3268, 0.6812, 0.9629], ["O", 0.9895, 0.3295, 0.6906], ["O", 0.6696, 0.4283, 0.8579], ["O", 0.1764, 0.8389, 0.9668], ["Zr", 0.8447, 0.5605, 0.8859], ["La", 0.6617, 0.7349, 0.7999], ["N", 0.1779, 0.9124, 0.8164], ["O", 0.2423, 0.6972, 0.8553], ["N", 0.8202, 0.1576, 0.6441]]}, "definitions": "The barrier for holes is the channel's valence edge less the insulator's, and that for electrons is the insulator's conduction edge less the channel's. By our own rule, the glass's valence edge passes over one filled level for every 20 anions, which in oxides usually puts it 0.2 to 0.7 eV under the highest, and with nitrogen can put it further. Its conduction edge passes over up to as many empty levels that are spread over fewer than ten atoms.", "run_times": ["r²SCAN and HSE06 on the channel's crystal (8 atoms): 8 s on 16 vCPUs (Intel Xeon).", "melt, quench and vibrations of the glass with PET-MAD, 6 runs (97 atoms): 1,765 to 2,330 s each on 4 vCPUs (AMD EPYC).", "r²SCAN relaxation of the glass in the DFT code, 6 runs (97 atoms): 179 to 598 s each on 16 vCPUs (AMD EPYC).", "levels of the glass in the DFT code, once with HSE06 and twice with dielectric-dependent PBE0, 6 runs (97 atoms): 242 to 508 s each on 16 vCPUs (AMD EPYC, Intel Xeon).", "melt and quench of the insulator on the channel with PET-MAD, 10 runs (275 atoms): 954 to 1,276 s each on 16 vCPUs (AMD EPYC).", "r²SCAN relaxation of the stack in the DFT code, 10 runs (371 atoms): 289 to 751 s each on 16 vCPUs (Intel Xeon)."]}